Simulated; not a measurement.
{"formula": "C4H2Cl2O3", "space_group": "P-1", "property": "band gap", "method": {"name": "HSE06, without phonons or spin–orbit coupling, but for the values that name the coupling", "program": "dft", "known_error": "In our tests on crystals of molecules or rare-gas atoms, HSE06's gap was 2 to 4.6 eV narrower than our G₀W₀'s and 3.8 narrower than one measured band gap, though 0.3 above one edge of absorption."}, "notes": ["HSE06's band edges were sought on its k-mesh, at points where the ground state's bands lie at or near their edges, and where its own levels pointed to a narrower gap. So a place that symmetry doesn't fix is usually taken from those bands, and is only rough.", "Coordinates of k are in the reciprocal axes of the conventional cell."], "structure": {"cell": {"a": 6.135, "b": 7.886, "c": 12.243, "alpha": 99.79, "beta": 103.57, "gamma": 89.95}, "sites": [["C", "2i", 0.0085, 0.449, 0.1411], ["C", "2i", 0, 0.4826, 0.7377], ["C", "2i", 0.1733, 0.3804, 0.736], ["C", "2i", 0.2102, 0.9506, 0.145], ["C", "2i", 0.2898, 0.3735, 0.8546], ["C", "2i", 0.3262, 0.0196, 0.2637], ["C", "2i", 0.5006, 0.1199, 0.2624], ["C", "2i", 0.4906, 0.8751, 0.8586], ["H", "2i", -0.0054, 0.7674, 0.96], ["H", "2i", 0.1565, 0.4983, 0.1193], ["H", "2i", 0.3427, 0.9361, 0.8805], ["H", "2i", 0.5068, 0.2883, 0.0406], ["O", "2i", 0.0179, 0.7261, 0.8832], ["O", "2i", 0.0459, 0.8537, 0.1107], ["O", "2i", 0.1845, 0.472, 0.9249], ["O", "2i", 0.3163, 0.0117, 0.075], ["O", "2i", 0.4539, 0.2942, 0.8887], ["O", "2i", 0.4833, 0.2874, 0.1173], ["Cl", "2i", 0.1907, 0.4651, 0.3733], ["Cl", "2i", 0.2389, 0.9708, 0.376], ["Cl", "2i", 0.2585, 0.2719, 0.623], ["Cl", "2i", 0.3077, 0.7713, 0.6261]], "relaxed_in": "r²SCAN+rVV10", "starting_structure": "a measured one from the Crystallography Open Database"}, "values": {"band_gap_eV": 4.65, "gap_type": "indirect, but nearly direct", "valence_top_at": "near k = (−0.01, 0.19, 0.25)", "conduction_bottom_at": "Γ", "least_direct_gap_eV": 4.67, "least_direct_gap_at": "Γ", "band_gap_with_spin_orbit_eV": 4.65}, "ground_state": {"method": "r²SCAN+rVV10", "program": "dft", "energy_above_hull_meV_per_atom": 232, "band_gap_eV": 3.71, "magnetic_order": "none"}, "notes_on_the_results": {"notes": ["At their nearest, the two edges' k-points lie 0.22 Å⁻¹ apart.", "Spin–orbit coupling doesn't change the gap in r²SCAN on this structure, and so is taken not to change HSE06's.", "The remaining notes are on the crystal's structure and ground state.", "Its volume ends 6% smaller than in the measured structure from which it began. The calculation leaves out thermal and zero-point expansion."]}, "run_times": {"this_property": ["HSE06 single point with band energies (44 atoms, 12 k-points, bands at 7 k-points): 37 s on 16 vCPUs (AMD EPYC).", "r²SCAN single point, 2 runs (44 atoms): 6 s (20 k-points) and 24 s (72 k-points) on 16 vCPUs.", "r²SCAN single point with band energies, 2 runs (44 atoms, 20 k-points): 11 s (bands at 8 k-points) and 19 s (bands at 104 k-points) on 16 vCPUs.", "r²SCAN+SOC single point with band energies (44 atoms, 20 k-points, with a search for the band edges over many further k-points): 34 s on 16 vCPUs (Intel Xeon).", "Together these used 35 vCPU-minutes.", "Of these, the runs added for a study of the band edges with spin–orbit coupling (methods run: r²SCAN, r²SCAN+SOC) used 25 vCPU-minutes.", "A calculation may also rest on runs that weren't added for it."]}}